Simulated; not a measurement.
{"formula": "VPd5Cu4", "space_group": "Pmma", "property": "Bader charges", "method": {"name": "r²SCAN, with Bader's analysis of the density", "program": "our DFT code", "known_error": "In our tests on over 100 crystals, our DFT code's and VASP's mean charges of an element differed by 0.01 e in the median, and by about 0.3 e at most, in perchlorates, where our DFT code's match a calculation with all the electrons."}, "notes": ["Sites are numbered by element in the order of the structure's list, and are given only where an element's atoms differ by 0.05 e or more.", "A Bader charge is not an oxidation state: in a salt it's usually smaller, and in an alloy it also counts how the atoms share the space.", "Our own script averages the atoms' charges, and gives any maximum of the density on a bond between two like atoms of a non-metal or metalloid to those atoms.", "Electrons between the atoms, as in an electride, count as an atom's unless the density has a maximum there.", "The remaining notes are on the crystal's structure and ground state.", "r²SCAN can give a metal moments that are too large, or that the real one lacks, and can choose the wrong order."], "caution": "The crystal's structure or ground state is in some doubt; see the notes after the results.", "values": {"mean_charges_e": {"V": 1.19, "Pd": -0.41, "Cu": 0.22}, "charges_of_unlike_sites_e": {"Pd1": -0.26, "Pd2": -0.63, "Pd3": -0.26, "Cu1": 0.19, "Cu2": 0.24}, "mean_basin_volumes_Å3": {"V": 10.0, "Pd": 16.1, "Cu": 11.1}}, "structure": {"cell": {"a": 4.331, "b": 14.206, "c": 4.387}, "sites": [["V", "2e", 0.25, 0, 0.2128], ["Pd", "2f", 0.25, 0.5, 0.7186], ["Pd", "4k", 0.25, 0.1026, 0.7133], ["Pd", "4k", 0.25, 0.3011, 0.7162], ["Cu", "4k", 0.25, 0.2042, 0.2086], ["Cu", "4k", 0.25, 0.4012, 0.2131]], "relaxed_in": "r²SCAN", "starting_structure": "a calculated one from the Alexandria database"}, "ground_state": {"method": "r²SCAN", "program": "our DFT code", "energy_above_hull_meV_per_atom": 23, "magnetic_order": "antiferromagnetic"}, "notes_on_the_results": {"notes": ["The remaining notes are on the crystal's structure and ground state.", "The crystal's relaxation began in space group P4/mmm with 10 atoms in the primitive cell, and didn't keep that symmetry.", "Against the structure on which the magnetic orders were first compared, the lowest one's relaxation strains the crystal by up to 3.0% and shifts atoms by up to 0.18 Å."]}, "run_times": {"this_property": ["Our DFT code, r²SCAN single point with Bader charges (40 atoms, 256 k-points, spin-polarised): 7.5 min on 16 vCPUs (Intel Xeon)."]}}